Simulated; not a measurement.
{"formula": "In2Ga6Al", "space_group": "Cmmm", "property": "orbital make-up of the electronic states", "method": {"name": "r²SCAN, with Löwdin's projections of the states", "program": "our DFT code", "known_error": "In our tests on 61 crystals, our DFT code and VASP agreed within 0.05 eV on a centre and 1 point on a share nine times in ten, but another choice of orbitals often changes a share by 10 to 60% of itself, and typically moves a centre by 0.1 eV, or by 0.3 for an early metal's d and 0.7 for a metal's p."}, "notes": ["Our DFT code projects the states on free atoms' orbitals, made orthogonal by Löwdin's method, and our own script averages over energy, so counts and shares are approximate.", "A shell's centre is the mean energy of the middle 80% of its filled states, over all its element's atoms, and its marks are the means around their 10% and 90% points. Its count includes its share of the bonds, so a formally empty shell has one too.", "Energies are from the Fermi level, and states are counted down to −17 eV. A shell may have gaps between its marks, so its centre is a mean and needn't be a level. Weight in a distant band can pull a mark far out, and the centre too.", "Densities of states are of both spins, and are converged to about 5%, except beside narrow peaks and in dips. Those at the Fermi level are averaged over about 0.1 eV, so beside a steep edge they take in its tail.", "The rest of the states lies in shells that aren't named, such as most elements' outer s, or in no orbital, as between the atoms.", "These states are calculated without spin–orbit coupling, which would split In 5p."], "values": {"filled_shells": {"In 5s": {"electrons_per_atom": 1.2, "centre_eV": -4.69, "lower_mark_eV": -9.1, "upper_mark_eV": -0.8}, "In 5p": {"electrons_per_atom": 1.7, "centre_eV": -4.25, "lower_mark_eV": -8.9, "upper_mark_eV": -0.9}, "Ga 4s": {"electrons_per_atom": 1.2, "centre_eV": -5.62, "lower_mark_eV": -9.7, "upper_mark_eV": -1.3}, "Ga 4p": {"electrons_per_atom": 1.9, "centre_eV": -3.75, "lower_mark_eV": -8.7, "upper_mark_eV": -0.6}, "Al 3p": {"electrons_per_atom": 2.0, "centre_eV": -5.05, "lower_mark_eV": -9.2, "upper_mark_eV": -1.1}}, "states_at_the_fermi_level_per_eV_per_atom": 0.39, "mean_states_per_eV_per_atom_in_ranges_from_the_fermi_level": {"−1.5 to 0 eV": 0.38, "−0.3 to 0 eV": 0.38, "0 to 0.3 eV": 0.44, "0 to 1.5 eV": 0.4}, "shares_at_the_fermi_level_percent": {"Ga 4p": 54, "Ga 4s": 16, "In 5p": 11, "In 5s": 9, "Al 3p": 5, "the rest": 5}, "states_at_the_fermi_level_per_eV_per_atom_of_its_element": {"In 5s": 0.15, "In 5p": 0.19, "Ga 4s": 0.092, "Ga 4p": 0.31, "Al 3p": 0.19}}, "structure": {"cell": {"a": 6.661, "b": 16.777, "c": 3.301}, "sites": [["In", "4i", 0, 0.2216, 0], ["Ga", "4g", 0.1863, 0, 0], ["Ga", "8q", 0.2039, 0.3635, 0.5], ["Al", "2c", 0.5, 0, 0.5]], "relaxed_in": "r²SCAN", "starting_structure": "a calculated one from the Alexandria database"}, "ground_state": {"method": "r²SCAN", "program": "our DFT code", "energy_above_hull_meV_per_atom": 119, "magnetic_order": "none"}, "notes_on_the_results": {"notes": ["Within 1.5 eV of the Fermi level the density of states, per eV and atom and averaged over about 0.1 eV, is highest (0.45) at −1.25 eV. Within 1.5 eV of the Fermi level it is lowest (0.34) at −0.45 eV."]}, "run_times": {"this_property": ["Our DFT code, r²SCAN single point with density of states (9 atoms, 396 k-points, 2,420-point k-mesh for the density of states): 25 s on 16 vCPUs (AMD EPYC)."]}}